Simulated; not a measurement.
{"formula": "Na3NdSc2Te6", "space_group": "C2/m", "property": "point defect", "of": {"defect": "Nd vacancy"}, "method": {"name": "r²SCAN+rVV10 supercell at one k-point, searched from several starting structures in PBEsol, corrected for its size, and set against HSE06's band edges", "program": "VASP 6.6.1, with our DFT code for the band edges and the permittivity, and pydefect 0.10.1 for the correction", "known_error": "This sort of defect wasn't checked systematically, but donors' levels deeper than 0.1 eV were 0.4 eV from measured ones on average, and anion vacancies' 0.6 eV, and localised holes were up to 0.8 eV too deep; formation energies were 0.5 eV off for Schottky and Frenkel pairs, nearly all in halides, and a like calculation of neutral oxygen vacancies was 0.8 eV off."}, "notes": ["Charges from +3 to −3 were calculated, in a supercell of 48 atoms whose images lie 11.7 Å apart. There, at one mean-value k-point, away from Γ, VASP relaxed 40 defect structures with PBEsol, and then, with r²SCAN+rVV10, the best at each charge that the defect held. A relaxation stops, often at its first step in the second functional, once it is predicted to gain under 4 meV more in the first or 8 meV in the second, and that gain is counted. One that runs out of steps may have up to 50 meV left. The size correction (after Kumagai and Oba) uses a static permittivity of 10.4 to 19.8 by axis.", "At a charge of −1 or above, the vacancy's holes can bond the anions around it in many ways. So further starting structures brought those anions together, or moved one towards the empty site. The most promising new structures, if any, were also relaxed in r²SCAN+rVV10, and count where it finds them clearly lower. A still lower one isn't ruled out.", "The remaining notes are on the crystal's structure and ground state.", "Nd is calculated as trivalent, with its 4f electrons held in the core, so their moment and levels are left out. Its PAW file is pslibrary's, regenerated with an added f projector that was set by agreement with VASP.", "Without spin–orbit coupling, a narrow gap in r²SCAN+rVV10 of a compound of Sb, Te, Hg or Tl can be too wide as well as too narrow.", "With spin–orbit coupling a gap in r²SCAN+rVV10 is usually too narrow, so it needn't be nearer the real one than the gap without.", "The ground state's values with spin–orbit coupling are our DFT code's without it, plus the changes that VASP finds in r²SCAN, since our DFT code can't add it with our PAW files that hold 4f electrons in the core."], "caution": "Some of these results are doubtful; see the notes after them.", "values": {"host_band_gap_eV": 1.52, "stable_charges": [1, -2, -3], "further_charges_may_be_stable": true, "transition_levels": [{"charges": "+1/-2", "above_valence_band_eV": 0.5, "below_conduction_band_eV": 1.02}, {"charges": "-2/-3", "above_valence_band_eV": 0.65, "below_conduction_band_eV": 0.87}], "formation_energy_with_fermi_level_at_valence_band_top_eV": {"+3": 1.55, "+1": 1.31, "-1": 2.43, "-2": 2.81, "-3": 3.45}, "formation_energy_with_fermi_level_in_mid_gap_eV": 1.17, "growth_for_these_energies": {"favours_the_defect": "most", "chemical_potentials_from_elements_at_0_K_eV": {"Nd": -4.52}, "in_equilibrium_with": ["the phases into which the crystal would decompose, in its place", "solid NaNdTe₂ (structure by analogy)", "solid Na₂Te from the Materials Project", "solid NaTe₃ from the Materials Project"]}, "opposite_growth": {"chemical_potentials_from_elements_at_0_K_eV": {"Nd": -1.05}, "in_equilibrium_with": ["the phases into which the crystal would decompose, in its place", "solid NaNdTe₂ (structure by analogy)", "solid Na₂Te from the Materials Project", "solid Na₃Nd₅Te₈ from Alexandria"], "adds_to_formation_energy_eV": 3.46}, "unpaired_electrons_outside_4f_shells": {"+1": 0, "-2": 1, "-3": 0}}, "structure": {"cell": {"a": 7.481, "b": 12.965, "c": 7.824, "beta": 108.7}, "sites": [["Na", "2a", 0, 0, 0], ["Na", "4g", 0, 0.3402, 0], ["Nd", "2d", 0, 0.5, 0.5], ["Sc", "4h", 0, 0.1679, 0.5], ["Te", "4i", 0.2237, 0, 0.7283], ["Te", "8j", 0.2468, 0.1761, 0.2702]], "relaxed_in": "r²SCAN+rVV10", "starting_structure": "a calculated one from the Alexandria database"}, "ground_state": {"method": "r²SCAN+rVV10", "program": "our DFT code", "energy_above_hull_meV_per_atom": 12, "magnetic_order_without_4f_moments": "none"}, "notes_on_the_results": {"notes": ["Aligned by the mean electrostatic potential, HSE06's valence-band top lies 0.20 eV below r²SCAN+rVV10's, and its conduction-band bottom 0.22 eV above r²SCAN+rVV10's, whose gap is 1.10 eV with the supercell's settings. These values leave out spin–orbit coupling, which narrows the ground state's gap by 0.28 eV. The 4f electrons of Nd are held in the core, so any band edge, level or trapping that they would bring is left out. Unless it is said below, a deep level stays put while those edges move, so its depth changes by that edge's shift.", "The level (+1/−2) is where those two charges cross, but the charge 0 may be stable between them, since its hole might trap itself in so polar a crystal, and no distortion that would trap it was calculated. The charge of +1 may not be stable at all, since the state at a charge of 0 may lie lower. At the level (−2/−3) the hole is localised on a single Te (one with 3 Na and 2 Sc neighbours), though it is at the point of spreading. Its energy is taken from the orbital that it empties, in the distorted cell with that orbital filled, since r²SCAN would spread it out, and moves with the valence-band top from r²SCAN to HSE06. In our tests holes that spread this far over their neighbours came out 0.2 to 0.3 eV too deep in a cell of the usual size.", "At a charge of −3, its 6 nearest Te (at first 3.14 Å away) move by under 0.05 Å on average. At a charge of +1, one Te atom nearby moves 2.6 Å, into the empty site, and then has 4 Te at 3.02 to 3.05 Å. At a charge of −2 the defect has the localised hole. 40% of its orbital is on one Te, with 20% in all on two more Te, up to 4.6 Å away. The first Te's 2 bonds to Sc, of 2.87 Å, lengthen by 0.07 Å, and its 3 bonds to Na, of 3.11 to 3.18 Å, lengthen by between 0.10 and 0.13 Å.", "At a charge of −1 it or the atoms near it can rearrange, but the best such structure that was found misses being stable by 0.12 eV where it comes nearest: its 6 nearest Te (at first 3.14 Å away) move by up to 0.2 Å outwards and 0.7 Å inwards, and two Te have formed a bond of 2.80 Å.", "These energies put the crystal 12 meV per atom above its competing phases of other formulas, which is within the functional's error, so it is taken as level with them, which narrows the chemical potentials' range or fixes them.", "The following capture's numbers are only for information, and aren't settled, since the carrier is loosely trapped, and in GaN such a one's emission came out 0.8 eV too low. At a charge of −2 the defect can capture an electron from the conduction-band bottom, which frees 0.87 eV. The atoms then move, by 2.4 amu^½ Å in mass-weighted distance, and give 0.29 eV to phonons, so the emission peaks at 0.58 eV. Of that relaxation, 0.14 eV is the correction for the cell's size, mostly for the ions' polarisation beyond it. The motion and its forces are only those within the cell. By the forces that set off that motion, the phonons' mean energy is 22 meV, and so the Huang–Rhys factor is 13. That makes the band 0.19 eV wide at half its height in the cold, and 0.30 eV at 300 K. The two states' parabolas cross 0.29 eV up, which is the classical barrier to capture without light. Any error in HSE06's gap passes into these energies.", "These further numbers aren't settled. A state at a charge of 0 isn't counted, since this method can't put a further, loosely held hole on the same footing as the trapped first one. If it is counted, then by r²SCAN+rVV10's own states, at +3, +2, +1, 0, −1 and −3, without the trapped one, the metastable (0/−1) lies 0.08 eV above the valence-band top, and (+1/−3) lies 0.53 eV above the valence-band top. A carrier in a wide orbital is counted from its band edge there, and moves with it from r²SCAN to HSE06. The energy of so spread a hole depends on the cell. At its one k-point, the perfect crystal's highest filled level lies 0.31 eV below the valence-band top.", "With the Fermi level at the conduction-band bottom, Na on Nd's site and a distant vacancy of Na together cost 0.9 eV less, so there this vacancy may turn into such a pair.", "With the Fermi level less than 0.37 eV below the conduction-band bottom its energy is below zero, so it would form until it had pushed the Fermi level back.", "The size correction reaches 1.5 eV, so the energy at a charge of −3 is less sure. At a charge of +1 it has in effect become Te on Nd's site beside a vacancy of Te. No barrier to that change was calculated, so a plain vacancy may persist, with other levels. Only the nearest neighbours are listed, so longer bonds may be left out.", "The remaining notes are on the crystal's structure and ground state.", "The ground state's band edges weren't searched for again with spin–orbit coupling, so its gap with that may be too wide."]}, "run_times": {"this_property": ["Our DFT code, r²SCAN single point, 2 runs (12 atoms): 13 s (3×3×3 k-mesh) and 31 s (108 k-points) on 4 vCPUs (Intel Xeon).", "Our DFT code, r²SCAN single point with band energies (12 atoms, 3×3×3 k-mesh, bands at 69 k-points): 12 s on 16 vCPUs (Intel Xeon).", "Our DFT code, r²SCAN single point with band energies, 3 runs (12 atoms): from 18 s (3×3×3 k-mesh, bands at 15 k-points) to 25 s (3×3×3 k-mesh, bands at 32 k-points) on 4 vCPUs (Intel Xeon), summing to 62 s.", "Our DFT code, HSE06 single point with band energies (12 atoms, 45 k-points, bands at 4 k-points): 3.9 min on 16 vCPUs (Intel Xeon).", "Our DFT code, r²SCAN DFPT Γ-point phonons, permittivity and Born charges with their ground state (12 atoms, 45 k-points, 96-point k-mesh for the field's response in a reduced basis): 13 min on 16 vCPUs (AMD EPYC).", "Our DFT code, r²SCAN DFPT permittivity and Born charges with their ground state (12 atoms, 180 k-points, 640-point k-mesh for the field's response in a reduced basis): 23 min on 16 vCPUs (Intel Xeon).", "pydefect, finite-size charge corrections, 50 runs: 2 to 5 s each on 4 vCPUs, summing to 2.0 min.", "Its runs, timed or not, include those on the perfect crystal, and any on an element, but not those behind its hull of competing phases."]}}